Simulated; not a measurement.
{"material": "amorphous Dy₀.₈Al₀.₂O₁.₅ on monolayer MoS₂", "family": "amorphous insulators on monolayer channels", "design": {"channel": "MoS2", "host": "Dy", "guest": "Al", "share": 0.2, "nitrogen": 0}, "what": "one periodic stack of amorphous Dy₀.₈Al₀.₂O₁.₅ and monolayer MoS₂, with two interfaces", "formula": "Al9Dy35Mo12H8O70S24", "method": "A stack is periodic, with one perfect trigonal prismatic sheet of 12 formula units between the two faces of a film of the insulator. The film was melted and quenched alone by the learned potential PET-MAD, with every mass set to 25 u, and four hydrogens on each face, which extra anions balance (two H₂O in an oxide). Restraints kept it within 21 Å, the anions apart, and each hydrogen on an anion near its face. That potential, with D3's dispersion, laid the sheet on the film and set the stack's height. Then r²SCAN+rVV10 relaxed its atoms for up to about eight steps at Γ, and r²SCAN at one other k-point lined up the sheet and the film's middle by the potentials at their atoms. The insulator's edges are medians over 6 cells of the glass alone, which PET-MAD quenched and r²SCAN relaxed. They are from PBE0 with 1/ε∞ of exact exchange, in one snapshot of PET-MAD's zero-point and 300 K vibrations. The sheet is cut from the 2H crystal, as r²SCAN+rVV10 relaxes that. Its edges are the free sheet's in HSE06, each moved as spin–orbit coupling moves r²SCAN's. The code is our DFT code, but for the crystal, the spin–orbit shifts and the glass's ε∞, which are VASP's.", "check_against_measurements": {"summary": "This method failed its check, against 20 barriers for holes by photoemission on MoS₂ and WS₂ of one or more layers. A change of insulator was 1.31 eV off (root mean square), where 0.5 was allowed and predicting no change gives 1.28. The values were 1.0 eV off, and the worst, one each of TiO₂ and ZnO, 2.5 eV. Three changes of channel on silica were 0.95 eV off, against 0.57. Six conduction edges by internal photoemission were from 0.4 eV too low to 1.4 eV too high. These figures are from before hydrogen was tethered to the anions in the melt. The channel's gap, which the barrier for electrons subtracts, is unchecked, as are the density, the permittivity and the bonds.", "properties": {}}, "known_limit": "Where our DFT code holds a lanthanide's 4f shell in the core, it uses pslibrary's PAW files with an added f projector. That projector was set by agreement with VASP, so a repeat in VASP isn't wholly independent.", "caveats": ["The barriers rest on the dipoles of the film's faces, which the potential and the assumed amount of hydrogen set, and the standard errors leave that out. The potential feels no long-range field, and nothing keeps a film unpolarised. So a stack's barriers are for the film's middle, between faces whose own can differ by 2 eV. An insulator that is grown on a sheet may meet it quite differently, and its screening of the sheet's gap isn't included.", "A stack has a gap if r²SCAN gives it over 0.3 eV at its one k-point. The others are averaged in, and the mean is unsound if they are the majority.", "The learned potential treated Dy as Y. DFT has Dy with its 4f shell in the core, so the edges leave out any 4f levels.", "By our own rule, a cell is partly crystallised if its cations' strongest Bragg peak is over half a perfect crystal's. Glassy ones have 0.15 to 0.4 of it, and some lie between.", "The hybrid's gaps of these glasses can miss those of real films by about 2 eV either way. Silica's is 9.9 eV against a measured 8.9 (Afanas'ev and Stesmans, 2000).", "The quick quench leaves defects in some films, such as molecules of water, or silicon with under four anions."], "this_stack": {"electron_barrier_ev": 3.797, "hole_barrier_ev": -0.153, "r2scan_gap_at_one_k_point_ev": 0.887}, "mean_of_all_stacks": {"electron_barrier_ev": 3.401, "hole_barrier_ev": 0.244, "percent_with_a_gap": 100.0}, "partly_crystallised": false, "strongest_bragg_peak_of_the_cations": 0.316, "closest_pair_across_without_hydrogen": {"atoms": "S–O", "angstrom": 2.9}, "hydrogens_on_no_anion": 0, "oxygens_with_two_or_more_hydrogens": 0, "quench_ps": 13.8, "structure_from_learned_potential": {"lattice_angstrom": [[11.0, 0.0, 0.0], [-5.5, 9.526, 0.0], [0.0, 0.0, 24.369]], "sites_fractional": [["Mo", 0.1727, 0.6595, 0.0578], ["S", 0.8372, 0.3245, 0.9959], ["S", 0.8369, 0.327, 0.1238], ["Mo", 0.3388, 0.9937, 0.0586], ["S", 0.0044, 0.6585, 0.9946], ["S", 0.0073, 0.6581, 0.1214], ["Mo", 0.1717, 0.159, 0.0604], ["S", 0.8369, 0.8263, 0.9958], ["S", 0.8391, 0.8258, 0.1233], ["Mo", 0.3387, 0.4919, 0.06], ["S", 0.0044, 0.1602, 0.9981], ["S", 0.004, 0.1598, 0.1243], ["Mo", 0.5049, 0.8263, 0.0595], ["S", 0.1712, 0.49, 0.9956], ["S", 0.17, 0.4921, 0.122], ["Mo", 0.5056, 0.3257, 0.0607], ["S", 0.1716, 0.9939, 0.9951], ["S", 0.1715, 0.9898, 0.1225], ["Mo", 0.6713, 0.6596, 0.0597], ["S", 0.3395, 0.3253, 0.9971], ["S", 0.3388, 0.3262, 0.1243], ["Mo", 0.8372, 0.9927, 0.0604], ["S", 0.5045, 0.6587, 0.996], ["S", 0.5049, 0.6598, 0.1239], ["Mo", 0.671, 0.1596, 0.0602], ["S", 0.3403, 0.8276, 0.9947], ["S", 0.3376, 0.8278, 0.1218], ["Mo", 0.8388, 0.4918, 0.059], ["S", 0.5064, 0.161, 0.996], ["S", 0.5035, 0.158, 0.1238], ["Mo", 0.0051, 0.8253, 0.0588], ["S", 0.6708, 0.4919, 0.9966], ["S", 0.6752, 0.4959, 0.1231], ["Mo", 0.0026, 0.3254, 0.0601], ["S", 0.6723, 0.9937, 0.9963], ["S", 0.6704, 0.9927, 0.1239], ["O", 0.0185, 0.4005, 0.7609], ["O", 0.9208, 0.6533, 0.7047], ["O", 0.7842, 0.0264, 0.7089], ["Dy", 0.8964, 0.6104, 0.3973], ["Dy", 0.2269, 0.2242, 0.6896], ["O", 0.1332, 0.5812, 0.5667], ["O", 0.6792, 0.2615, 0.7245], ["Al", 0.6717, 0.0412, 0.3199], ["O", 0.3894, 0.1442, 0.6916], ["Dy", 0.8304, 0.8353, 0.8558], ["O", 0.3371, 0.6521, 0.4818], ["Dy", 0.5101, 0.8364, 0.4212], ["O", 0.2862, 0.4642, 0.71], ["O", 0.1092, 0.665, 0.4418], ["O", 0.6879, 0.4789, 0.4315], ["O", 0.1805, 0.293, 0.8829], ["Al", 0.1846, 0.8598, 0.4509], ["Dy", 0.0365, 0.3323, 0.5795], ["Dy", 0.0547, 0.2337, 0.2882], ["Dy", 0.6571, 0.7728, 0.5299], ["O", 0.5754, 0.5849, 0.3134], ["O", 0.1916, 0.857, 0.5262], ["Dy", 0.4688, 0.1752, 0.4374], ["O", 0.6039, 0.5117, 0.7219], ["Dy", 0.1853, 0.0958, 0.8394], ["O", 0.5557, 0.0023, 0.8167], ["O", 0.8463, 0.1211, 0.5767], ["O", 0.7329, 0.0131, 0.383], ["O", 0.1579, 0.2019, 0.7735], ["O", 0.6934, 0.2075, 0.3231], ["Dy", 0.4788, 0.5821, 0.6618], ["O", 0.9995, 0.8258, 0.4386], ["Al", 0.8495, 0.3647, 0.3202], ["Al", 0.359, 0.5126, 0.5058], ["O", 0.3502, 0.9164, 0.4087], ["Dy", 0.0591, 0.6106, 0.251], ["O", 0.0598, 0.2933, 0.3744], ["O", 0.1697, 0.7603, 0.3167], ["O", 0.4965, 0.9002, 0.3182], ["O", 0.6829, 0.3031, 0.5859], ["Dy", 0.9088, 0.9944, 0.641], ["O", 0.0891, 0.9798, 0.6807], ["O", 0.378, 0.641, 0.3711], ["Al", 0.0476, 0.5658, 0.5041], ["O", 0.5871, 0.3891, 0.2403], ["O", 0.2132, 0.7013, 0.7712], ["O", 0.6713, 0.8042, 0.7978], ["Dy", 0.0874, 0.9146, 0.2901], ["O", 0.716, 0.6028, 0.8696], ["Al", 0.3396, 0.9033, 0.3337], ["O", 0.8536, 0.5209, 0.3037], ["O", 0.3897, 0.5686, 0.8276], ["Dy", 0.6715, 0.448, 0.5259], ["Dy", 0.1725, 0.5098, 0.4092], ["Dy", 0.1834, 0.3949, 0.8029], ["O", 0.5631, 0.9008, 0.5075], ["Dy", 0.4073, 0.6164, 0.2888], ["O", 0.9193, 0.4195, 0.3869], ["O", 0.4534, 0.9848, 0.5972], ["O", 0.1779, 0.7644, 0.6541], ["Dy", 0.8652, 0.2208, 0.4335], ["Dy", 0.1074, 0.8331, 0.7459], ["O", 0.8776, 0.7653, 0.3347], ["Dy", 0.8672, 0.2536, 0.7066], ["Dy", 0.6488, 0.1062, 0.554], ["O", 0.2489, 0.3767, 0.5499], ["O", 0.1602, 0.1207, 0.2396], ["Al", 0.3343, 0.2794, 0.5634], ["O", 0.0581, 0.0629, 0.3409], ["O", 0.4715, 0.6817, 0.5876], ["O", 0.7318, 0.7747, 0.6802], ["Dy", 0.4862, 0.1458, 0.7753], ["Dy", 0.2692, 0.983, 0.626], ["O", 0.0448, 0.223, 0.6554], ["Dy", 0.5283, 0.5272, 0.4054], ["O", 0.4156, 0.3609, 0.6266], ["O", 0.9733, 0.0382, 0.8873], ["Al", 0.6735, 0.855, 0.7285], ["Dy", 0.8675, 0.9099, 0.394], ["O", 0.306, 0.4193, 0.4416], ["O", 0.8673, 0.8596, 0.5656], ["O", 0.2799, 0.3887, 0.2864], ["Dy", 0.0518, 0.9677, 0.5148], ["O", 0.978, 0.0809, 0.4582], ["O", 0.4138, 0.2904, 0.3764], ["Dy", 0.1837, 0.2027, 0.4112], ["Dy", 0.348, 0.777, 0.5585], ["O", 0.2366, 0.0524, 0.4501], ["O", 0.6655, 0.1918, 0.4691], ["Al", 0.7618, 0.6342, 0.6878], ["O", 0.9678, 0.4321, 0.6473], ["O", 0.2808, 0.9887, 0.798], ["O", 0.7964, 0.0405, 0.2714], ["O", 0.0208, 0.3958, 0.4865], ["O", 0.1941, 0.1112, 0.5802], ["O", 0.4465, 0.2669, 0.5146], ["O", 0.973, 0.7457, 0.23], ["O", 0.979, 0.383, 0.2718], ["O", 0.2778, 0.6594, 0.2292], ["O", 0.4402, 0.2862, 0.822], ["O", 0.7279, 0.556, 0.6213], ["Dy", 0.422, 0.7695, 0.7981], ["O", 0.6627, 0.759, 0.4345], ["Dy", 0.5422, 0.5056, 0.8089], ["O", 0.0021, 0.8755, 0.8113], ["Dy", 0.3907, 0.2651, 0.2881], ["O", 0.4899, 0.762, 0.7159], ["Dy", 0.9653, 0.6154, 0.6139], ["Dy", 0.5925, 0.3273, 0.659], ["O", 0.8997, 0.5723, 0.524], ["O", 0.3246, 0.041, 0.3048], ["O", 0.5361, 0.5486, 0.508], ["Dy", 0.7576, 0.6221, 0.266], ["Dy", 0.1576, 0.5693, 0.7012], ["H", 0.1687, 0.1217, 0.2003], ["H", 0.2846, 0.6327, 0.1922], ["H", 0.6194, 0.3379, 0.2185], ["H", 0.773, 0.038, 0.2332], ["H", 0.2494, 0.3605, 0.9075], ["H", 0.0088, 0.1317, 0.9017], ["H", 0.7295, 0.5464, 0.8963], ["H", 0.6537, 0.0326, 0.8201]]}, "structure_after_r2scan": {"lattice_angstrom": [[11.0, 0.0, 0.0], [-5.5, 9.526, 0.0], [0.0, 0.0, 24.369]], "sites_fractional": [["Mo", 0.2056, 0.6529, 0.056], ["S", 0.8709, 0.3186, 0.9924], ["S", 0.8704, 0.3187, 0.1211], ["Mo", 0.3712, 0.9858, 0.0562], ["S", 0.0378, 0.6525, 0.9925], ["S", 0.0396, 0.6517, 0.1207], ["Mo", 0.2045, 0.1524, 0.0576], ["S", 0.8706, 0.8188, 0.9924], ["S", 0.8709, 0.8186, 0.1211], ["Mo", 0.3717, 0.485, 0.0565], ["S", 0.0382, 0.1524, 0.9945], ["S", 0.0361, 0.1524, 0.1214], ["Mo", 0.5374, 0.8189, 0.0565], ["S", 0.2044, 0.4847, 0.9922], ["S", 0.2044, 0.4844, 0.1193], ["Mo", 0.5384, 0.3189, 0.0573], ["S", 0.2033, 0.9861, 0.9926], ["S", 0.2044, 0.9841, 0.121], ["Mo", 0.7047, 0.6523, 0.0568], ["S", 0.3715, 0.3177, 0.9931], ["S", 0.3721, 0.3194, 0.1215], ["Mo", 0.8707, 0.985, 0.057], ["S", 0.538, 0.652, 0.9925], ["S", 0.5375, 0.6523, 0.121], ["Mo", 0.7042, 0.1522, 0.0567], ["S", 0.3719, 0.8196, 0.9917], ["S", 0.3714, 0.8199, 0.1202], ["Mo", 0.8718, 0.4855, 0.0567], ["S", 0.5382, 0.153, 0.9925], ["S", 0.5374, 0.1514, 0.121], ["Mo", 0.0371, 0.8184, 0.057], ["S", 0.7047, 0.4853, 0.9929], ["S", 0.7062, 0.4866, 0.121], ["Mo", 0.0369, 0.3185, 0.0568], ["S", 0.7049, 0.9855, 0.9925], ["S", 0.7036, 0.9852, 0.1209], ["O", 0.0118, 0.4067, 0.7603], ["O", 0.9027, 0.6673, 0.7003], ["O", 0.7648, 0.0276, 0.7055], ["Dy", 0.8859, 0.6086, 0.4015], ["Dy", 0.2133, 0.221, 0.6923], ["O", 0.1242, 0.5851, 0.5685], ["O", 0.6684, 0.2656, 0.726], ["Al", 0.6672, 0.0425, 0.321], ["O", 0.3797, 0.1447, 0.6923], ["Dy", 0.807, 0.8411, 0.8481], ["O", 0.3294, 0.6588, 0.4827], ["Dy", 0.507, 0.8428, 0.4264], ["O", 0.281, 0.4602, 0.7167], ["O", 0.102, 0.668, 0.4425], ["O", 0.6755, 0.4741, 0.4335], ["O", 0.1723, 0.2877, 0.8847], ["Al", 0.1792, 0.8637, 0.4518], ["Dy", 0.028, 0.3376, 0.5805], ["Dy", 0.0539, 0.2408, 0.2925], ["Dy", 0.652, 0.7709, 0.5333], ["O", 0.571, 0.5939, 0.3164], ["O", 0.1853, 0.8581, 0.5274], ["Dy", 0.4634, 0.1815, 0.4394], ["O", 0.5921, 0.5178, 0.7175], ["Dy", 0.1623, 0.0911, 0.8378], ["O", 0.5407, 0.0061, 0.8144], ["O", 0.8403, 0.1244, 0.5765], ["O", 0.7258, 0.016, 0.385], ["O", 0.1256, 0.1925, 0.7739], ["O", 0.6876, 0.2087, 0.3195], ["Dy", 0.4583, 0.5727, 0.6597], ["O", 0.9929, 0.8283, 0.4402], ["Al", 0.8443, 0.3656, 0.3228], ["Al", 0.356, 0.5261, 0.5144], ["O", 0.3474, 0.9213, 0.4102], ["Dy", 0.0551, 0.615, 0.2553], ["O", 0.0564, 0.2979, 0.3772], ["O", 0.1711, 0.7685, 0.317], ["O", 0.4909, 0.9011, 0.3174], ["O", 0.6809, 0.307, 0.5886], ["Dy", 0.8999, 0.0008, 0.6405], ["O", 0.0788, 0.9834, 0.6817], ["O", 0.3778, 0.6467, 0.3756], ["Al", 0.0411, 0.5706, 0.5053], ["O", 0.5857, 0.3919, 0.2436], ["O", 0.1952, 0.7039, 0.77], ["O", 0.6466, 0.7986, 0.7891], ["Dy", 0.0848, 0.9211, 0.2926], ["O", 0.6919, 0.6115, 0.8667], ["Al", 0.3391, 0.9117, 0.3356], ["O", 0.8492, 0.5233, 0.3072], ["O", 0.3717, 0.5764, 0.8293], ["Dy", 0.6632, 0.4493, 0.5278], ["Dy", 0.1709, 0.514, 0.4133], ["Dy", 0.1707, 0.3933, 0.803], ["O", 0.5567, 0.8977, 0.5134], ["Dy", 0.4057, 0.6293, 0.2931], ["O", 0.9077, 0.4161, 0.3902], ["O", 0.4462, 0.9861, 0.6001], ["O", 0.1655, 0.7664, 0.6553], ["Dy", 0.8605, 0.2219, 0.4373], ["Dy", 0.0925, 0.8329, 0.744], ["O", 0.8762, 0.7687, 0.3369], ["Dy", 0.8571, 0.2595, 0.7064], ["Dy", 0.6408, 0.1081, 0.556], ["O", 0.237, 0.3759, 0.5523], ["O", 0.1582, 0.1265, 0.2419], ["Al", 0.3217, 0.2782, 0.5647], ["O", 0.0565, 0.068, 0.3439], ["O", 0.4374, 0.6531, 0.5814], ["O", 0.7001, 0.7748, 0.6708], ["Dy", 0.4709, 0.1531, 0.7751], ["Dy", 0.2602, 0.9851, 0.627], ["O", 0.0364, 0.2288, 0.6567], ["Dy", 0.5176, 0.5312, 0.4105], ["O", 0.4011, 0.3573, 0.6285], ["O", 0.9438, 0.0387, 0.8856], ["Al", 0.6447, 0.855, 0.7205], ["Dy", 0.8627, 0.9129, 0.3962], ["O", 0.2998, 0.4251, 0.4475], ["O", 0.8626, 0.8599, 0.568], ["O", 0.2775, 0.3987, 0.2872], ["Dy", 0.0432, 0.9673, 0.5162], ["O", 0.9719, 0.0834, 0.4603], ["O", 0.406, 0.2978, 0.3791], ["Dy", 0.1795, 0.2084, 0.4156], ["Dy", 0.3381, 0.7809, 0.5596], ["O", 0.2318, 0.0546, 0.4516], ["O", 0.6548, 0.1853, 0.4707], ["Al", 0.7438, 0.6431, 0.6811], ["O", 0.9618, 0.4396, 0.6493], ["O", 0.2654, 0.9914, 0.798], ["O", 0.795, 0.04, 0.2742], ["O", 0.0145, 0.4001, 0.4889], ["O", 0.1824, 0.1102, 0.5813], ["O", 0.4383, 0.2658, 0.5178], ["O", 0.9674, 0.7471, 0.2308], ["O", 0.976, 0.3876, 0.2747], ["O", 0.2654, 0.6473, 0.2275], ["O", 0.4164, 0.2967, 0.8157], ["O", 0.7105, 0.5582, 0.6166], ["Dy", 0.4033, 0.7744, 0.7966], ["O", 0.6605, 0.7653, 0.4394], ["Dy", 0.5225, 0.5173, 0.8029], ["O", 0.9844, 0.8749, 0.8103], ["Dy", 0.3864, 0.2736, 0.2917], ["O", 0.4586, 0.7576, 0.7115], ["Dy", 0.9551, 0.6192, 0.6141], ["Dy", 0.5827, 0.3304, 0.6598], ["O", 0.8919, 0.5757, 0.5234], ["O", 0.3214, 0.0488, 0.3077], ["O", 0.5306, 0.5498, 0.5088], ["Dy", 0.753, 0.6254, 0.2707], ["Dy", 0.1559, 0.5737, 0.7007], ["H", 0.1682, 0.1321, 0.2027], ["H", 0.2503, 0.576, 0.2008], ["H", 0.6296, 0.335, 0.24], ["H", 0.7731, 0.0363, 0.2357], ["H", 0.258, 0.3584, 0.9015], ["H", 0.986, 0.1345, 0.898], ["H", 0.7206, 0.5546, 0.8865], ["H", 0.64, 0.04, 0.8119]]}, "definitions": "The barrier for holes is the channel's valence edge less the insulator's, and that for electrons is the insulator's conduction edge less the channel's. By our own rule, the glass's valence edge passes over one filled level for every 20 anions, which in oxides usually puts it 0.2 to 0.7 eV under the highest, and with nitrogen can put it further. Its conduction edge passes over up to as many empty levels that are spread over fewer than ten atoms.", "run_times": ["r²SCAN and HSE06 on the channel in our DFT code, 2 runs (3 to 12 atoms): 8 to 30 s each on 16 vCPUs (AMD EPYC, Intel Xeon).", "melt, quench and vibrations of the glass with PET-MAD, 6 runs (100 atoms): 2,158 to 2,478 s each on 4 vCPUs (AMD EPYC).", "r²SCAN relaxation of the glass in our DFT code, 6 runs (100 atoms): 211 to 619 s each on 16 vCPUs (AMD EPYC).", "levels of the glass in our DFT code, once with HSE06 and twice with dielectric-dependent PBE0, 6 runs (100 atoms): 226 to 355 s each on 16 vCPUs (AMD EPYC, Intel Xeon).", "melt and quench of the film with PET-MAD, 16 runs (122 atoms): 1,691 to 2,180 s each on 4 vCPUs (AMD EPYC).", "relaxation of the sheet on the film with PET-MAD and D3, 16 runs (158 atoms): 403 to 738 s each on 4 vCPUs (AMD EPYC).", "r²SCAN+rVV10 relaxation of the stack in our DFT code, 15 runs (158 atoms): 76 to 154 s each on 16 vCPUs (AMD EPYC, Intel Xeon).", "r²SCAN+rVV10 relaxation of the stack in our DFT code, with no result as it stopped with an error, 2 runs: 87 to 173 s each on 16 vCPUs (AMD EPYC)."]}